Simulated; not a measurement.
{"formula": "Na3Ce2YS6", "space_group": "C2/m", "property": "band gap", "method": {"name": "HSE06, without phonons or spin–orbit coupling", "program": "dft", "known_error": "We have no test on such magnets, and in our tests on 44 magnetic insulators of 3d metals HSE06 missed the measured gap by 0.7 eV on average."}, "notes": ["The least direct gap is taken within one spin.", "Coordinates of k are in the reciprocal axes of the conventional cell.", "The remaining notes are on the crystal's structure and ground state.", "r²SCAN leaves the 4f electron of trivalent Ce at the Fermi level, which can make an insulator a metal. A partly filled 4f shell has several states in r²SCAN, and a calculation can end in one that is up to 0.1 eV per atom above the lowest.", "r²SCAN can choose the wrong magnetic order, or give one to a crystal that really has none."], "caution": "The crystal's structure or ground state is in some doubt; see the notes after the results.", "structure": {"cell": {"a": 7.11, "b": 12.321, "c": 7.033, "beta": 109.72}, "sites": [["Na", "2a", 0, 0, 0], ["Na", "4g", 0, 0.3337, 0], ["Ce", "4h", 0, 0.1666, 0.5], ["Y", "2d", 0, 0.5, 0.5], ["S", "4i", 0.2536, 0, 0.7314], ["S", "8j", 0.2396, 0.3381, 0.7332]], "relaxed_in": "r²SCAN", "starting_structure": "a calculated one from the Alexandria database"}, "values": {"band_gap_eV": 2.89, "gap_type": "indirect, but nearly direct", "valence_top_at": "Γ", "conduction_bottom_at": "zone-boundary point k = (0, 1, 0)", "least_direct_gap_eV": 2.92, "least_direct_gap_at": "zone-boundary point k = (0, 1, 0)"}, "ground_state": {"method": "r²SCAN", "program": "dft", "energy_above_hull_meV_per_atom": 4, "band_gap_eV": 0.79, "magnetic_order": "ferromagnetic", "kind_of_order_is_decided_in_this_method": false}, "notes_on_the_results": {"notes": ["Both edges belong to the majority spin.", "The remaining notes are on the crystal's structure and ground state.", "The magnetic order is undecided, since the lowest states are too close to rank with confidence.", "The gap depends on the order: in r²SCAN and on the same k-points, another state, with opposed spins and no net moment, has a gap that is 0.11 eV wider."]}, "run_times": {"this_property": ["HSE06 single point with band energies (12 atoms, 3×3×3 k-mesh, bands at 6 k-points, spin-polarised): 2.5 min on 16 vCPUs (Intel Xeon)."]}}